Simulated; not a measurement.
{"formula": "CsTa2(P3O10)(PO4)2", "space_group": "P-1", "property": "electric field gradients and quadrupole couplings", "method": {"name": "r²SCAN", "program": "dft", "known_error": "In our tests on 74 crystals, 83 quadrupole couplings of various elements lay typically 10% from the measured ones, and within 25% four times in five, though small ones can be far off."}, "notes": ["The gradients are for atoms at rest. Vzz is the tensor's principal value of largest size. A coupling is the size of eQVzz/h, for the isotope's tabulated quadrupole moment Q (Stone, IAEA, INDC(NDS)-0833, 2021). A site's number counts its element's sites in the structure's order.", "Spin–orbit coupling is left out, which can move the gradients at and beside Ta. In our tests it moved some heavy elements' by next to nothing, and Bi's in Bi₂Se₃ by over half.", "The remaining notes are on the crystal's structure and ground state.", "In a wide-gap oxide of Ti, V, Nb, Ta, Mo or W, the gap in r²SCAN is typically 0 to 15% below the measured edge of absorption, by our tests."], "values": {"sites": {"Cs": {"Vzz_1e21_V_per_m2": 9.51, "asymmetry": 0.41, "isotope": "133Cs", "quadrupole_coupling_size_MHz": 0.788, "highest_NQR_line_MHz": 0.166}, "Ta1": {"Vzz_1e21_V_per_m2": -5.41, "asymmetry": 0.43, "isotope": "181Ta", "quadrupole_coupling_size_MHz": 415, "highest_NQR_line_MHz": 87.2}, "Ta2": {"Vzz_1e21_V_per_m2": -6.84, "asymmetry": 0.64, "isotope": "181Ta", "quadrupole_coupling_size_MHz": 524, "highest_NQR_line_MHz": 107}, "P1": {"Vzz_1e21_V_per_m2": -6.43, "asymmetry": 0.16}, "P2": {"Vzz_1e21_V_per_m2": -6.88, "asymmetry": 0.57}, "P3": {"Vzz_1e21_V_per_m2": -6.27, "asymmetry": 0.19}, "P4": {"Vzz_1e21_V_per_m2": -1.16, "asymmetry": 0.53}, "P5": {"Vzz_1e21_V_per_m2": -6.84, "asymmetry": 0.26}, "O1": {"Vzz_1e21_V_per_m2": 10.0, "asymmetry": 0.15, "Vzz_axis": "towards a neighbouring P", "isotope": "17O", "quadrupole_coupling_size_MHz": 6.21, "highest_NQR_line_MHz": 1.85}, "O2": {"Vzz_1e21_V_per_m2": 10.3, "asymmetry": 0.01, "Vzz_axis": "towards a neighbouring P", "isotope": "17O", "quadrupole_coupling_size_MHz": 6.35, "highest_NQR_line_MHz": 1.9}, "O3": {"Vzz_1e21_V_per_m2": 9.43, "asymmetry": 0.05, "Vzz_axis": "towards a neighbouring P", "isotope": "17O", "quadrupole_coupling_size_MHz": 5.83, "highest_NQR_line_MHz": 1.75}, "O4": {"Vzz_1e21_V_per_m2": 9.9, "asymmetry": 0.04, "Vzz_axis": "towards a neighbouring P", "isotope": "17O", "quadrupole_coupling_size_MHz": 6.13, "highest_NQR_line_MHz": 1.84}, "O5": {"Vzz_1e21_V_per_m2": 9.94, "asymmetry": 0.03, "Vzz_axis": "towards a neighbouring P", "isotope": "17O", "quadrupole_coupling_size_MHz": 6.15, "highest_NQR_line_MHz": 1.84}, "O6": {"Vzz_1e21_V_per_m2": 6.97, "asymmetry": 0.06, "Vzz_axis": "towards a neighbouring P", "isotope": "17O", "quadrupole_coupling_size_MHz": 4.31, "highest_NQR_line_MHz": 1.29}, "O7": {"Vzz_1e21_V_per_m2": 7.44, "asymmetry": 0.11, "Vzz_axis": "towards a neighbouring P", "isotope": "17O", "quadrupole_coupling_size_MHz": 4.6, "highest_NQR_line_MHz": 1.38}, "O8": {"Vzz_1e21_V_per_m2": 9.6, "asymmetry": 0.03, "Vzz_axis": "towards a neighbouring P", "isotope": "17O", "quadrupole_coupling_size_MHz": 5.94, "highest_NQR_line_MHz": 1.78}, "O9": {"Vzz_1e21_V_per_m2": 7.32, "asymmetry": 0.1, "Vzz_axis": "towards a neighbouring P", "isotope": "17O", "quadrupole_coupling_size_MHz": 4.53, "highest_NQR_line_MHz": 1.36}, "O10": {"Vzz_1e21_V_per_m2": 10.4, "asymmetry": 0.02, "Vzz_axis": "towards a neighbouring P", "isotope": "17O", "quadrupole_coupling_size_MHz": 6.43, "highest_NQR_line_MHz": 1.93}, "O11": {"Vzz_1e21_V_per_m2": 13.4, "asymmetry": 0.43, "Vzz_axis": "at 25° to its shortest bond (to P)", "isotope": "17O", "quadrupole_coupling_size_MHz": 8.27, "highest_NQR_line_MHz": 2.4}, "O12": {"Vzz_1e21_V_per_m2": 12.9, "asymmetry": 0.5, "Vzz_axis": "at 27° to its shortest bond (to P)", "isotope": "17O", "quadrupole_coupling_size_MHz": 8.02, "highest_NQR_line_MHz": 2.3}, "O13": {"Vzz_1e21_V_per_m2": 9.94, "asymmetry": 0.03, "Vzz_axis": "towards a neighbouring P", "isotope": "17O", "quadrupole_coupling_size_MHz": 6.15, "highest_NQR_line_MHz": 1.85}, "O14": {"Vzz_1e21_V_per_m2": 6.97, "asymmetry": 0.2, "Vzz_axis": "along c (towards a neighbouring P)", "isotope": "17O", "quadrupole_coupling_size_MHz": 4.32, "highest_NQR_line_MHz": 1.29}, "O15": {"Vzz_1e21_V_per_m2": 10.1, "asymmetry": 0.08, "Vzz_axis": "towards a neighbouring P", "isotope": "17O", "quadrupole_coupling_size_MHz": 6.22, "highest_NQR_line_MHz": 1.86}, "O16": {"Vzz_1e21_V_per_m2": 9.88, "asymmetry": 0.08, "Vzz_axis": "towards a neighbouring P", "isotope": "17O", "quadrupole_coupling_size_MHz": 6.12, "highest_NQR_line_MHz": 1.83}, "O17": {"Vzz_1e21_V_per_m2": 9.56, "asymmetry": 0.07, "Vzz_axis": "towards a neighbouring P", "isotope": "17O", "quadrupole_coupling_size_MHz": 5.92, "highest_NQR_line_MHz": 1.77}, "O18": {"Vzz_1e21_V_per_m2": 10.2, "asymmetry": 0.04, "Vzz_axis": "towards a neighbouring P", "isotope": "17O", "quadrupole_coupling_size_MHz": 6.33, "highest_NQR_line_MHz": 1.9}}}, "structure": {"cell": {"a": 5.16, "b": 10.989, "c": 14.453, "alpha": 82.8, "beta": 86.79, "gamma": 84.69}, "sites": [["Cs", "2i", 0.203, 0.3989, 0.1214], ["Ta", "2i", 0.2014, 0.2107, 0.4907], ["Ta", "2i", 0.2491, 0.9425, 0.1469], ["P", "2i", 0.1013, 0.4135, 0.6536], ["P", "2i", 0.2034, 0.2685, 0.8319], ["P", "2i", 0.2797, 0.8721, 0.922], ["P", "2i", 0.292, 0.9462, 0.3885], ["P", "2i", 0.3068, 0.6473, 0.6386], ["O", "2i", 0.0418, 0.7991, 0.1781], ["O", "2i", 0.0499, 0.8971, 0.441], ["O", "2i", 0.0667, 0.9464, 0.8596], ["O", "2i", 0.063, 0.7236, 0.5955], ["O", "2i", 0.0908, 0.3352, 0.5724], ["O", "2i", 0.1459, 0.5339, 0.3084], ["O", "2i", 0.1786, 0.3603, 0.8977], ["O", "2i", 0.2447, 0.9308, 0.016], ["O", "2i", 0.2645, 0.7385, 0.9343], ["O", "2i", 0.2614, 0.954, 0.2845], ["O", "2i", 0.2758, 0.3284, 0.7263], ["O", "2i", 0.2923, 0.5128, 0.6082], ["O", "2i", 0.3185, 0.0751, 0.4155], ["O", "2i", 0.3228, 0.6499, 0.7387], ["O", "2i", 0.4307, 0.1676, 0.8461], ["O", "2i", 0.4595, 0.3084, 0.4248], ["O", "2i", 0.4568, 0.0858, 0.1229], ["O", "2i", 0.4656, 0.138, 0.583]], "relaxed_in": "r²SCAN", "starting_structure": "a calculated one from the Materials Project"}, "ground_state": {"method": "r²SCAN", "program": "dft", "energy_above_hull_meV_per_atom": 0, "magnetic_order": "none"}, "notes_on_the_results": {"notes": ["By Löwdin's projections, O10's p orbital along the axis of Vzz holds 1.54 electrons, and the two across it 1.77 each on average; O11's p orbital along the axis of Vzz holds 1.48 electrons, and the two across it 1.80 each on average; O12's p orbital along the axis of Vzz holds 1.48 electrons, and the two across it 1.80 each on average. These counts move charge from anions to cations, so they compare only between sites with like neighbours, and to about 0.03 electron. In our tests such counts followed large changes of a gradient, but not always those of about 10%."]}, "run_times": {"this_property": ["r²SCAN single point with electric field gradients (52 atoms, 56 k-points): 29 s on 16 vCPUs (AMD EPYC).", "r²SCAN single point (52 atoms, 56 k-points): 52 s on 16 vCPUs (AMD EPYC).", "Together these used 22 vCPU-minutes."]}}